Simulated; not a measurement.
{"material": "amorphous SiO₂/largely crystalline HfO₂ with an oxide layer of 75% Lu and 25% Sn", "family": "dipole layers between amorphous silica and largely crystalline hafnia", "design": {"dopant": "Sn", "codopant": "Lu", "share": 75}, "added_cations_1e14_per_cm2": {"Lu": 5.44, "Sn": 1.81}, "method": "Learned potentials made this structure. NEP89 quenched the two films, and PET-MAD relaxed them, and then, with every mass set to 25 u, melted the middle of the stack at 5000 K, held it at 3200 K for 4.5 ps, cooled it to 1400 K in 9 ps and then to 100 K, and relaxed it. r²SCAN at 500 eV (PAW, Γ point, dipole correction) then relaxed it for up to 12 steps, towards 0.12 eV/Å. Atoms tagged 0 stayed where the potentials put them, and those tagged 2 moved as one body. The undoped stacks' and crystalline oxides' values were calculated beforehand in the DFT code, with the same PAW files. A threshold shift is the vacuum step of a blank, which is the same stack with a layer of HfO₂, less this stack's.", "check_against_measurements": "This method missed its check: for six elements, differences between mean shifts were 0.32 V off, where 0.25 was allowed and predicting no change gives 0.44. That supports a large change's direction, and not its size. The other quantities are unchecked. No measured shift was compared for Lu. No measured shift was compared for Sn.", "limits": "There is no silicon channel, gate metal or fixed charge, and the layer was put at the interface by hand. The potentials have no explicit long-range electrostatics. PET-MAD's energies favour large dipoles more than r²SCAN's do, so it probably exaggerates differences between layers. The slab's free faces can set its gap. The melt's height is fixed by an assumed volume for each oxide, which the added thickness mostly repeats.", "note": "This is one small glass. Its step scatters from glass to glass by 0.6 to 1.2 V, depending on the layer, so only the mean of many is a prediction. A state's shares are as the DFT code divides it among the atoms, and another division would give other shares.", "zero_of_the_shifts": "The blank only adds HfO₂ to HfO₂, which should shift nothing, yet its vacuum step lies 0.26 ± 0.05 V from that of the stack with no layer, for an unknown cause. So the zero of these shifts is unsure by about that much, and those from the blank were mostly more negative than the measured ones.", "threshold_shift_of_all_cells_V": {"mean": -0.332, "standard_error": 0.072, "cells": 120, "mean_from_the_stack_with_no_layer": -0.061}, "r2SCAN": {"vacuum_step_hafnia_less_silica_eV": -1.373, "slab_gap_eV": 4.138, "highest_filled_state_shares": {"Si": 0.01, "O": 0.94, "Hf": 0.02, "Sn": 0.01, "Lu": 0.03}, "lowest_empty_state_shares": {"Si": 0.04, "O": 0.56, "Hf": 0.12, "Sn": 0.22, "Lu": 0.06}, "threshold_shift_V": -0.41, "largest_force_left_eV_per_angstrom": 0.115, "dopants": {"Lu": {"effective_coordination_number": 5.32, "oxygen_bond_angstrom": 2.222, "share_of_its_oxygens_on_Si": 0.44, "share_of_its_oxygens_on_Hf": 0.63}, "Sn": {"effective_coordination_number": 5.56, "oxygen_bond_angstrom": 2.067, "share_of_its_oxygens_on_Si": 0.33, "share_of_its_oxygens_on_Hf": 0.75}}, "Si_O_Si_bridges": 42, "oxygens_on_one_Si": 12, "O_O_bonds": 0}, "structure_from_the_learned_potentials": {"cell_angstrom": [10.5, 10.5, 29.0], "elements": "Si Si Si O O Si O Si O O O O O Si O Si O Si O O O Si O O Si O O O O O Si Si Si O Si Si O Si O O O O Si O Si O O O O O Si Si O O O Si Si O O O Si O O Si O O O O O O O O O O Hf O Hf Hf Hf O O Hf O O O O O O Hf Hf O Hf Hf O O Hf Hf O O Hf Hf Hf O O O Hf O Hf O Hf Hf O O O O O Hf O O Hf O O O O O O O O O O Hf O O O O O Hf O O Hf O O O Hf Sn O O Lu O Lu O O O O O Lu O O Lu Lu Lu Sn O O O", "tags": "011111111000010101011101111100100011001111100111110000000001000010010111211122221121122112212122121221212111221211121122111121211211222121222221111111111111111111111", "positions_angstrom": [[6.223, 4.49, 6.469], [6.134, 4.056, 9.658], [9.962, 3.322, 11.438], [2.486, 3.572, 14.354], [6.858, 8.738, 14.041], [1.249, 5.598, 10.775], [0.993, 4.967, 9.291], [0.593, 0.497, 12.404], [0.184, 4.761, 11.725], [4.187, 0.811, 5.818], [7.568, 8.087, 5.92], [6.368, 3.982, 7.997], [7.666, 4.291, 5.721], [0.444, 7.3, 16.192], [9.73, 7.758, 7.401], [2.937, 2.228, 13.564], [4.166, 2.169, 8.013], [7.311, 2.139, 11.834], [9.373, 4.705, 7.655], [8.531, 3.301, 12.205], [5.05, 4.727, 12.52], [4.582, 9.645, 10.92], [4.89, 8.663, 6.273], [10.078, 10.346, 13.436], [5.38, 8.39, 13.413], [6.711, 5.333, 10.601], [7.442, 5.667, 13.314], [6.066, 9.257, 10.342], [3.679, 10.112, 8.112], [10.27, 10.38, 7.129], [6.876, 9.427, 8.927], [9.988, 9.17, 8.143], [6.169, 7.696, 6.729], [6.127, 0.39, 8.294], [6.277, 5.764, 12.151], [3.904, 4.15, 11.501], [9.416, 6.224, 5.372], [9.2, 7.764, 5.866], [9.583, 3.251, 9.868], [2.697, 5.228, 11.395], [4.731, 9.636, 12.536], [1.016, 9.91, 11.258], [1.61, 8.751, 10.281], [8.571, 9.499, 8.82], [10.389, 3.931, 8.668], [1.697, 7.947, 15.372], [4.534, 4.061, 10.004], [6.684, 2.714, 10.432], [1.121, 7.226, 10.716], [4.171, 8.158, 14.519], [9.216, 4.729, 6.025], [3.746, 9.859, 6.492], [6.428, 7.874, 8.353], [5.076, 3.48, 5.863], [2.205, 9.547, 5.951], [0.645, 10.102, 5.796], [0.906, 2.618, 6.126], [0.977, 9.071, 8.763], [0.717, 1.18, 5.324], [3.458, 2.707, 12.096], [3.995, 2.358, 6.392], [5.842, 6.102, 6.431], [2.51, 2.918, 6.0], [4.596, 0.791, 8.775], [4.351, 0.674, 10.362], [0.59, 2.769, 7.746], [10.373, 3.712, 5.449], [3.25, 8.78, 10.465], [10.183, 8.895, 5.1], [5.587, 7.222, 12.288], [7.915, 0.682, 11.785], [0.287, 1.987, 11.793], [9.754, 4.656, 22.077], [4.591, 0.775, 20.294], [5.179, 7.946, 16.682], [0.159, 8.089, 17.629], [1.005, 0.521, 22.37], [6.254, 8.429, 23.467], [2.75, 3.183, 23.47], [6.254, 9.903, 22.078], [1.191, 0.201, 16.574], [9.572, 1.975, 19.781], [6.253, 1.931, 21.885], [1.092, 0.846, 20.09], [4.534, 3.389, 19.997], [4.502, 1.886, 23.842], [1.004, 1.891, 23.843], [4.3, 9.78, 16.515], [6.271, 2.167, 19.775], [9.754, 3.185, 23.47], [2.755, 9.906, 22.084], [9.821, 7.177, 19.693], [6.251, 3.182, 23.469], [9.604, 5.697, 18.243], [1.004, 7.139, 23.843], [9.757, 8.434, 23.471], [10.005, 1.517, 16.435], [2.754, 1.933, 21.884], [3.767, 1.397, 14.723], [4.504, 0.519, 22.369], [4.501, 5.768, 22.363], [7.768, 9.892, 17.918], [6.257, 7.18, 21.88], [8.017, 6.003, 20.237], [8.0, 1.886, 23.841], [4.381, 10.432, 18.472], [6.17, 3.468, 18.11], [2.641, 2.536, 19.862], [8.005, 7.136, 23.836], [1.003, 5.773, 22.367], [4.623, 4.817, 18.387], [1.0, 4.333, 23.896], [7.994, 3.325, 19.915], [0.687, 3.282, 19.764], [1.004, 2.958, 16.658], [4.502, 4.328, 23.891], [7.877, 4.602, 18.212], [0.979, 5.982, 20.126], [9.76, 1.936, 21.886], [2.754, 8.432, 23.47], [2.836, 9.213, 18.781], [4.557, 6.234, 20.129], [7.217, 8.286, 16.716], [7.923, 0.775, 20.258], [8.002, 4.329, 23.892], [5.563, 8.716, 18.684], [9.756, 9.906, 22.083], [5.693, 6.481, 15.4], [9.145, 2.204, 14.8], [6.253, 4.653, 22.077], [6.459, 7.279, 19.812], [7.925, 4.936, 16.098], [4.505, 7.134, 23.836], [2.752, 7.183, 21.883], [9.764, 7.185, 21.884], [4.168, 4.363, 16.444], [8.002, 5.768, 22.365], [8.172, 8.454, 19.366], [2.751, 4.656, 22.081], [8.004, 0.518, 22.37], [4.506, 9.576, 23.894], [8.002, 9.578, 23.895], [1.006, 9.582, 23.9], [0.652, 4.392, 18.021], [7.662, 6.836, 15.24], [3.169, 1.546, 18.19], [2.629, 4.251, 18.569], [8.088, 0.195, 13.916], [1.166, 5.813, 16.513], [7.775, 3.693, 14.33], [6.301, 0.761, 18.186], [6.591, 2.232, 13.312], [6.352, 6.064, 18.202], [1.951, 0.862, 13.297], [3.744, 6.737, 17.459], [3.147, 5.921, 15.448], [9.648, 0.403, 18.344], [9.604, 7.221, 15.269], [3.054, 2.636, 16.321], [2.62, 7.286, 19.701], [2.701, 9.858, 15.053], [0.962, 9.891, 18.542], [9.33, 2.986, 17.825], [8.443, 0.116, 16.158], [0.702, 8.587, 20.051]]}, "structure_after_r2SCAN": {"cell_angstrom": [10.5, 10.5, 29.0], "elements": "Si Si Si O O Si O Si O O O O O Si O Si O Si O O O Si O O Si O O O O O Si Si Si O Si Si O Si O O O O Si O Si O O O O O Si Si O O O Si Si O O O Si O O Si O O O O O O O O O O Hf O Hf Hf Hf O O Hf O O O O O O Hf Hf O Hf Hf O O Hf Hf O O Hf Hf Hf O O O Hf O Hf O Hf Hf O O O O O Hf O O Hf O O O O O O O O O O Hf O O O O O Hf O O Hf O O O Hf Sn O O Lu O Lu O O O O O Lu O O Lu Lu Lu Sn O O O", "tags": "011111111000010101011101111100100011001111100111110000000001000010010111211122221121122112212122121221212111221211121122111121211211222121222221111111111111111111111", "positions_angstrom": [[6.223, 4.49, 6.469], [6.076, 4.069, 9.596], [9.849, 3.35, 11.407], [2.334, 3.56, 14.026], [6.772, 8.696, 13.838], [1.198, 5.591, 10.793], [0.996, 4.944, 9.31], [0.474, 0.515, 12.321], [0.1, 4.77, 11.713], [4.187, 0.811, 5.818], [7.568, 8.087, 5.92], [6.368, 3.982, 7.997], [7.666, 4.291, 5.721], [0.362, 7.324, 15.86], [9.73, 7.758, 7.401], [2.869, 2.213, 13.312], [4.166, 2.169, 8.013], [7.247, 2.072, 11.652], [9.373, 4.705, 7.655], [8.367, 3.31, 12.069], [5.074, 4.674, 12.42], [4.523, 9.644, 10.881], [4.89, 8.663, 6.273], [9.994, 10.454, 13.437], [5.292, 8.295, 13.263], [6.715, 5.324, 10.483], [7.438, 5.705, 13.12], [6.015, 9.259, 10.318], [3.679, 10.112, 8.112], [10.27, 10.38, 7.129], [6.871, 9.433, 8.925], [9.988, 9.17, 8.143], [6.169, 7.696, 6.729], [6.127, 0.39, 8.294], [6.252, 5.763, 11.999], [3.872, 4.175, 11.405], [9.416, 6.224, 5.372], [9.2, 7.764, 5.866], [9.53, 3.261, 9.828], [2.654, 5.248, 11.428], [4.661, 9.617, 12.494], [0.831, 9.868, 11.218], [1.538, 8.737, 10.286], [8.571, 9.499, 8.82], [10.389, 3.931, 8.668], [1.601, 7.978, 15.041], [4.475, 4.187, 9.902], [6.533, 2.678, 10.323], [1.065, 7.214, 10.73], [4.031, 8.033, 14.303], [9.216, 4.729, 6.025], [3.746, 9.859, 6.492], [6.428, 7.874, 8.353], [5.076, 3.48, 5.863], [2.205, 9.547, 5.951], [0.645, 10.102, 5.796], [0.906, 2.618, 6.126], [0.977, 9.071, 8.763], [0.717, 1.18, 5.324], [3.442, 2.688, 11.869], [3.995, 2.358, 6.392], [5.842, 6.102, 6.431], [2.51, 2.918, 6.0], [4.596, 0.791, 8.775], [4.314, 0.674, 10.35], [0.59, 2.769, 7.746], [10.373, 3.712, 5.449], [3.167, 8.799, 10.48], [10.183, 8.895, 5.1], [5.48, 7.181, 12.091], [7.955, 0.668, 11.54], [0.181, 2.02, 11.76], [9.632, 4.654, 21.679], [4.45, 0.802, 19.904], [5.148, 7.917, 16.399], [0.053, 8.104, 17.288], [0.883, 0.519, 21.972], [6.132, 8.428, 23.069], [2.628, 3.181, 23.071], [6.132, 9.901, 21.68], [1.105, 0.2, 16.235], [9.459, 1.994, 19.401], [6.131, 1.929, 21.486], [0.997, 0.847, 19.717], [4.407, 3.416, 19.623], [4.38, 1.884, 23.444], [0.882, 1.889, 23.444], [4.298, 9.76, 16.153], [6.134, 2.197, 19.394], [9.631, 3.183, 23.072], [2.633, 9.904, 21.686], [9.723, 7.211, 19.307], [6.128, 3.18, 23.071], [9.496, 5.737, 17.869], [0.882, 7.137, 23.445], [9.635, 8.432, 23.073], [9.895, 1.532, 16.082], [2.632, 1.932, 21.486], [3.711, 1.454, 14.5], [4.381, 0.517, 21.971], [4.379, 5.766, 21.965], [7.649, 9.956, 17.67], [6.135, 7.178, 21.482], [7.892, 5.984, 19.832], [7.877, 1.885, 23.442], [4.274, 10.466, 18.07], [6.065, 3.523, 17.758], [2.537, 2.529, 19.475], [7.882, 7.134, 23.438], [0.881, 5.771, 21.968], [4.51, 4.852, 18.018], [0.878, 4.331, 23.498], [7.868, 3.319, 19.593], [0.584, 3.283, 19.398], [0.844, 2.992, 16.3], [4.38, 4.326, 23.492], [7.77, 4.645, 17.926], [0.878, 5.974, 19.703], [9.638, 1.934, 21.488], [2.632, 8.43, 23.071], [2.744, 9.223, 18.385], [4.446, 6.24, 19.755], [7.193, 8.29, 16.471], [7.793, 0.747, 19.826], [7.88, 4.327, 23.494], [5.494, 8.785, 18.373], [9.634, 9.904, 21.684], [5.686, 6.507, 15.068], [8.938, 2.301, 14.566], [6.131, 4.651, 21.679], [6.361, 7.308, 19.446], [7.853, 4.961, 15.844], [4.383, 7.132, 23.438], [2.63, 7.181, 21.484], [9.642, 7.183, 21.485], [4.101, 4.454, 16.057], [7.88, 5.766, 21.967], [8.077, 8.465, 19.072], [2.628, 4.654, 21.683], [7.881, 0.516, 21.971], [4.384, 9.574, 23.496], [7.88, 9.576, 23.497], [0.884, 9.58, 23.501], [0.521, 4.416, 17.675], [7.645, 6.844, 14.99], [3.043, 1.547, 17.795], [2.526, 4.213, 18.131], [7.908, 0.184, 13.714], [1.084, 5.847, 16.187], [7.482, 3.683, 14.144], [6.159, 0.832, 17.806], [6.496, 2.027, 13.112], [6.221, 6.128, 17.821], [1.92, 0.83, 13.071], [3.641, 6.773, 17.149], [3.033, 6.026, 15.087], [9.568, 0.414, 17.995], [9.558, 7.234, 14.903], [2.914, 2.763, 16.014], [2.518, 7.293, 19.288], [2.649, 9.874, 14.768], [0.873, 9.907, 18.174], [9.197, 2.998, 17.504], [8.264, 0.183, 15.894], [0.617, 8.597, 19.684]]}, "run_times": ["melt and quench of 2 cells with the learned potential PET-MAD, 64 runs (165 atoms): 3,863 to 7,156 s each on 4 vCPUs (AMD EPYC).", "r²SCAN relaxation, 128 runs (165 atoms): 141 to 1,082 s each on 16 vCPUs (AMD EPYC, Intel Xeon).", "HSE06 single point, 4 runs (165 atoms): 471 to 678 s each on 16 vCPUs (AMD EPYC)."]}